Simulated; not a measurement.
{"property": "hyperfine couplings of a paramagnetic defect, as ESR and ENDOR would see them", "host": "zircon, ZrSiO₄", "formula": "ZrSiO4", "defect": "a vacancy of Zr", "symbol": "v_Zr", "charge": -1, "spin_S": "1/2", "method": "Every coupling is calculated by DFT, and not measured, in the plane-wave PAW program VASP 6.6.1 (a patched build), with the tensors as in Szász, Hornos, Marsman and Gali (Phys. Rev. B 88, 075202). Each is under its method's name: the screened hybrid HSE06; DD-PBE0, an unscreened hybrid with a share of 1/ε∞ = 0.257 of exact exchange (with ε∞ from r²SCAN in our DFT code); the meta-GGA r²SCAN; or the GGA PBEsol. With less exact exchange a trapped carrier tends to spread further. The cell has 180 sites, on r²SCAN's lattice from our DFT code, with the Γ point alone, a cutoff of 400 eV and the PAW files O, Si_GW and Zr_sv_GW. The starting structure and the spin came from an earlier search over sites, shapes and spins, in r²SCAN and HSE06 in our DFT code. HSE06 relaxed it at that spin, aiming at forces under 0.05 eV/Å. Each method was then made self-consistent at that one structure and spin, from HSE06's orbitals. The contact term includes VASP's perturbative term for the core's polarisation at O, which VASP finds with a GGA's potential in every method. It leaves out the frozen core's polarisation at Si and Zr. The calculation is scalar-relativistic, with no spin–orbit coupling, and so has no g shift and no orbital term. It has no vibrations either. Nuclear spins, moments and abundances are from EasySpin's table, after Stone (IAEA INDC(NDS)-0658 and 0650).", "lab_check": "For nuclei other than transition-metal guests' own, the method passed its check against 73 measured couplings of 45 centres: HSE06's median error in a coupling's size was 7%, with 65 within 30%. DD-PBE0's was 7%, r²SCAN's 10% and PBEsol's 19%. HSE06's median error in 16 measured quadrupole couplings' sizes was 8%, and 58 of 71 centres had the point group of their source's model. Signs weren't checked, and many of the measured values were read from abstracts or from others' tables. Another 8 measured centres have no finished calculation.", "known_error": "In tests in HSE06 on a few centres, the largest coupling of the atom with the most spin changed by up to 7% in a cell twice as large (5 centres, in SiC, AlN, Si₃N₄ and HfO₂), by up to 3% with a higher cutoff and finer grids (9 centres), and by under 1% when relaxed further (10). In the first two of those tests, weaker couplings changed by up to 11% and 6%. All of those were at the Γ point. For five more centres in smaller cells of InGaZnO₄, In₂O₃ and ZnO, three of them at a mean-value point, the higher cutoff and finer grids changed none by over 4%. In narrower gaps the spin reaches further, and the errors are larger: for Se⁺ in Si, in PBEsol, 512 sites on a mesh changed the nearest Si's coupling by about 20%, and a weaker one by over a factor of two. Each PAW file was tested on a few small radicals or free ions, against all-electron X2C in PySCF in the same functional, with the coupling's operator by our own code. Each isotope below has VASP's error in a for the worst test with s-like spin, and for the worst with pure p or d spin, whose a comes from polarisation alone, where there was such a test. Those errors are percentages of the all-electron HSE06 value, and a positive one lies on the side away from zero. With p or d spin, much of r²SCAN's and PBEsol's difference from HSE06 in a is this error in the core's treatment, so b and the atoms' spins compare the functionals more fairly. The field gradients weren't tested in that way. Quadrupole couplings of B, Zn, Ga, Ge and In may be somewhat off. Searching 61 defects again, with three times the random moves, found a lower state at 7 of their 183 stable charges (4%).", "definitions": "Couplings are for H = S·A·I, with the state's whole spin S, and include the sign of the isotope's magnetic moment. The isotropic part a is the contact term. The axial part b is half of the dipolar principal value of largest size, so an axial tensor has a + 2b along its axis and a − b across it. At g = 2, 28.0 MHz splits a line by 1 mT. Vzz is the electric field gradient's principal value of largest size, and η is |Vxx − Vyy|/|Vzz|. In the methods other than HSE06, b and Vzz are from the principal values whose axes lie nearest to HSE06's. An atom's spin is the net spin, in electrons, of all the space that is nearer to it than to any other atom, so a vacancy's is shared among its neighbours. The parts by angular momentum are those within its PAW sphere, which misses much of a diffuse orbital and can take in some of a neighbour's. Places are in Å from the defect's middle. They and the axes are in the Cartesian frame of the primitive cell below. A small v is a vacancy.", "notes": ["In the search this charge was never the lowest, at any Fermi level in the gap, so it would be seen only out of equilibrium, as after light or irradiation.", "The search left doubts about this state, such as whether the rearranged host holds its carrier as much as the defect does, or whether it's the lowest.", "A small a of Zr is rough, and wasn't used in finding the point group. The couplings were calculated with VASP's fine grid doubled. "], "structure_in_HSE06": {"in_words": "An 8-fold site of Zr is empty. Of the host's other atoms, these have drawn together: O–O from 2.85 to 1.45 Å.", "atoms_as_element_x_y_z_spin": ["O -0.38 -1.54 1.02 0.00", "O 2.11 -0.05 -0.48 0.89", "O 0.00 2.19 0.40 0.00", "O -2.23 0.01 -0.32 0.00", "O -1.02 -0.60 1.92 0.00", "O 0.01 -1.35 -2.05 0.00", "O 0.05 1.32 -2.13 0.01", "O 1.48 0.03 2.17 0.00", "Si 0.01 -0.03 -2.96 0.00"]}, "spin_on_all_atoms_by_element": {"HSE06": {"O": 1.01, "Si": -0.01, "Zr": -0.01}, "DD-PBE0": {"O": 1.01, "Si": -0.01, "Zr": -0.01}, "r²SCAN": {"O": 1.02, "Si": -0.01, "Zr": -0.01}, "PBEsol": {"O": 1.02, "Si": -0.01, "Zr": -0.01}}, "isotopes": {"¹⁷O": {"I": "5/2", "γ/2π_MHz/T": -5.774, "Q_barn": -0.0256, "natural_abundance_percent": 0.038, "tests_on_radicals": {"with s-like spin": {"all_electron_a_in_HSE06_MHz": -275, "VASP's_error_percent": {"HSE06": 3, "r²SCAN": 15, "PBEsol": 6}}, "with pure p spin": {"all_electron_a_in_HSE06_MHz": -58.8, "VASP's_error_percent": {"HSE06": 5, "r²SCAN": 69, "PBEsol": 19}}, "VASP's_error_in_b_in_HSE06_percent": 2}}, "²⁹Si": {"I": "1/2", "γ/2π_MHz/T": -8.465, "natural_abundance_percent": 4.6832, "tests_on_radicals": {"with s-like spin": {"all_electron_a_in_HSE06_MHz": -416, "VASP's_error_percent": {"HSE06": 1, "r²SCAN": -5, "PBEsol": 2}}, "with pure p spin": {"all_electron_a_in_HSE06_MHz": -145, "VASP's_error_percent": {"HSE06": 3, "r²SCAN": -15, "PBEsol": 8}}, "VASP's_error_in_b_in_HSE06_percent": -1}}, "⁹¹Zr": {"I": "5/2", "γ/2π_MHz/T": -3.975, "Q_barn": -0.176, "natural_abundance_percent": 11.22, "tests_on_radicals": {"with pure d spin": {"all_electron_a_in_HSE06_MHz": 241, "VASP's_error_percent": {"HSE06": 16, "r²SCAN": 58}}, "with s-like spin": {"all_electron_a_in_HSE06_MHz": -255, "VASP's_error_percent": {"HSE06": -12, "r²SCAN": -9, "PBEsol": -10}}, "VASP's_error_in_b_in_HSE06_percent": 0}}}, "about_the_shells": "No symmetry was imposed on the runs. The approximate point group has those of the crystal's operations that keep the nearby atoms within 0.07 Å (0.2 Å in a flexible network, if its bonds match), and the main spins and their couplings within 15%, in HSE06 or on a mesh if one was run. Spins and tensors are averaged over it, since the supercell and its k-point often have less symmetry than the defect. Where they split like nuclei by more than that, the group found is too low. A shell is the nuclei of one element that lie about as far from the defect's middle and whose principal values match within about 5% of the largest, by symmetry or by chance. Its values are their mean, and its place, neighbours and axis are those of one of them. Only the defect's own atoms, those with the most spin and the most strongly coupled are given, and none that lies nearly as close to the defect's image in the next cell. The values are for one frozen structure, whose spin can be gathered on fewer atoms than ESR finds. A real centre that hops or tunnels between like distortions shows their average, and one on another of the host's sites may differ.", "approximate_point_group": "C1", "shells": [{"nucleus": "¹⁷O", "count": 1, "role": "the one with the most spin in HSE06", "place_Å": "2.11 -0.05 -0.48", "neighbours": "1 Si at 1.70 Å and 1 Zr at 2.38 Å", "spin_on_each_atom": {"HSE06": 0.888, "DD-PBE0": 0.892, "r²SCAN": 0.803, "PBEsol": 0.624}, "spin_in_its_sphere_in_HSE06": {"s": 0.011, "p": 0.699}, "isotropic_a_MHz": {"HSE06": -40.4, "DD-PBE0": -41.0, "r²SCAN": -87.9, "PBEsol": -17.9}, "core's_part_of_a_in_HSE06_MHz": 110, "axial_b_MHz": {"HSE06": -131, "DD-PBE0": -131, "r²SCAN": -120, "PBEsol": -90.9}, "principal_values_in_HSE06_MHz": [-302, 92.0, 88.6], "axis_of_b_in_HSE06": "-0.18 0.98 -0.08", "quadrupole_coupling_eQVzz/h_MHz": {"HSE06": -14.8, "DD-PBE0": -14.9, "r²SCAN": -13.3, "PBEsol": -9.38}, "η_in_HSE06": 0.36}, {"nucleus": "²⁹Si", "count": 1, "place_Å": "3.42 0.00 -1.55", "from_the_nearest_atom_with_the_most_spin_Å": 1.7, "neighbours": "4 O at 1.61 to 1.70 Å", "spin_on_each_atom": {"HSE06": -0.004, "DD-PBE0": -0.004, "r²SCAN": -0.008, "PBEsol": -0.005}, "spin_in_its_sphere_in_HSE06": {"s": -0.004, "p": -0.009, "d": 0.003}, "isotropic_a_MHz": {"HSE06": 32.9, "DD-PBE0": 32.8, "r²SCAN": 33.5, "PBEsol": 27.8}, "axial_b_MHz": {"HSE06": -1.01, "DD-PBE0": -1.01, "r²SCAN": -0.87, "PBEsol": -0.68}, "principal_values_in_HSE06_MHz": [34.3, 33.5, 30.8], "axis_of_b_in_HSE06": "-0.58 -0.13 0.81"}, {"nucleus": "¹⁷O", "count": 1, "place_Å": "3.28 -2.05 1.03", "from_the_nearest_atom_with_the_most_spin_Å": 2.76, "neighbours": "1 Si at 1.63 Å and 2 Zr at 2.13 to 2.34 Å", "spin_on_each_atom": {"HSE06": 0.029, "DD-PBE0": 0.028, "r²SCAN": 0.039, "PBEsol": 0.048}, "spin_in_its_sphere_in_HSE06": {"s": 0.001, "p": 0.026}, "isotropic_a_MHz": {"HSE06": -6.29, "DD-PBE0": -6.28, "r²SCAN": -8.08, "PBEsol": -4.33}, "core's_part_of_a_in_HSE06_MHz": 4.34, "axial_b_MHz": {"HSE06": -5.54, "DD-PBE0": -5.41, "r²SCAN": -7.17, "PBEsol": -7.92}, "principal_values_in_HSE06_MHz": [-17.4, -0.82, -0.68], "axis_of_b_in_HSE06": "-0.57 0.61 -0.55", "quadrupole_coupling_eQVzz/h_MHz": {"HSE06": 2.82, "DD-PBE0": 2.81, "r²SCAN": 2.58, "PBEsol": 2.48}, "η_in_HSE06": 0.93}, {"nucleus": "¹⁷O", "count": 1, "place_Å": "3.33 1.22 -2.59", "from_the_nearest_atom_with_the_most_spin_Å": 2.75, "neighbours": "1 Si at 1.61 Å and 2 Zr at 2.14 to 2.29 Å", "spin_on_each_atom": {"HSE06": 0.021, "DD-PBE0": 0.02, "r²SCAN": 0.029, "PBEsol": 0.035}, "spin_in_its_sphere_in_HSE06": {"p": 0.019}, "isotropic_a_MHz": {"HSE06": -1.17, "DD-PBE0": -1.18, "r²SCAN": -2.33, "PBEsol": -0.35}, "core's_part_of_a_in_HSE06_MHz": 3.18, "axial_b_MHz": {"HSE06": -4.12, "DD-PBE0": -4.02, "r²SCAN": -5.38, "PBEsol": -5.98}, "principal_values_in_HSE06_MHz": [-9.4, 3.02, 2.87], "axis_of_b_in_HSE06": "0.72 0.07 -0.69", "quadrupole_coupling_eQVzz/h_MHz": {"HSE06": -2.82, "DD-PBE0": -2.83, "r²SCAN": -2.51, "PBEsol": -2.19}, "η_in_HSE06": 0.82}, {"nucleus": "⁹¹Zr", "count": 1, "place_Å": "3.36 0.02 1.55", "from_the_nearest_atom_with_the_most_spin_Å": 2.38, "neighbours": "8 O at 1.98 to 2.38 Å", "spin_on_each_atom": {"HSE06": -0.009, "DD-PBE0": -0.009, "r²SCAN": -0.009, "PBEsol": -0.009}, "spin_in_its_sphere_in_HSE06": {"s": -0.002, "p": -0.001, "d": -0.006}, "isotropic_a_MHz": {"HSE06": 7.49, "DD-PBE0": 7.37, "r²SCAN": 7.07, "PBEsol": 6.19}, "axial_b_MHz": {"HSE06": 0.31, "DD-PBE0": 0.32, "r²SCAN": 0.39, "PBEsol": 0.38}, "principal_values_in_HSE06_MHz": [8.11, 7.34, 7.01], "axis_of_b_in_HSE06": "0.65 0.29 0.70", "quadrupole_coupling_eQVzz/h_MHz": {"HSE06": -48.7, "DD-PBE0": -48.9, "r²SCAN": -46.9, "PBEsol": -43.2}, "η_in_HSE06": 0.74}, {"nucleus": "²⁹Si", "count": 1, "place_Å": "3.29 -3.29 -0.02", "from_the_nearest_atom_with_the_most_spin_Å": 3.47, "neighbours": "4 O at 1.63 Å", "spin_on_each_atom": {"HSE06": 0.0, "DD-PBE0": 0.0, "r²SCAN": 0.0, "PBEsol": 0.0}, "isotropic_a_MHz": {"HSE06": 1.05, "DD-PBE0": 1.01, "r²SCAN": 1.5, "PBEsol": 1.58}, "axial_b_MHz": {"HSE06": -0.37, "DD-PBE0": -0.38, "r²SCAN": -0.35, "PBEsol": -0.27}, "principal_values_in_HSE06_MHz": [1.45, 1.39, 0.3], "axis_of_b_in_HSE06": "-0.36 0.92 -0.12"}, {"nucleus": "²⁹Si", "count": 1, "place_Å": "0.01 -0.03 -2.96", "from_the_nearest_atom_with_the_most_spin_Å": 3.25, "neighbours": "4 O at 1.58 to 1.66 Å", "spin_on_each_atom": {"HSE06": 0.0, "DD-PBE0": 0.0, "r²SCAN": -0.001, "PBEsol": -0.001}, "isotropic_a_MHz": {"HSE06": 0.68, "DD-PBE0": 0.62, "r²SCAN": 2.02, "PBEsol": 3.5}, "axial_b_MHz": {"HSE06": -0.36, "DD-PBE0": -0.36, "r²SCAN": -0.31, "PBEsol": -0.24}, "principal_values_in_HSE06_MHz": [1.09, 0.98, -0.04], "axis_of_b_in_HSE06": "0.64 0.01 0.77"}, {"nucleus": "⁹¹Zr", "count": 1, "place_Å": "3.29 0.00 -4.53", "from_the_nearest_atom_with_the_most_spin_Å": 4.22, "neighbours": "8 O at 2.11 to 2.29 Å", "spin_on_each_atom": {"HSE06": 0.0, "DD-PBE0": 0.0, "r²SCAN": 0.0, "PBEsol": 0.0}, "isotropic_a_MHz": {"HSE06": 0.81, "DD-PBE0": 0.77, "r²SCAN": 0.65, "PBEsol": 0.87}, "axial_b_MHz": {"HSE06": -0.13, "DD-PBE0": -0.13, "r²SCAN": -0.17, "PBEsol": -0.19}, "principal_values_in_HSE06_MHz": [1.06, 0.82, 0.54], "quadrupole_coupling_eQVzz/h_MHz": {"HSE06": -21.2, "DD-PBE0": -21.3, "r²SCAN": -21.4, "PBEsol": -20.7}, "η_in_HSE06": 0.55}], "agreement_between_methods": {"about": "Each is against HSE06. The overlap is 1 − Σ|s − s′|/Σ(|s| + |s′|) over all atoms, and is 1 where their spins are the same. The counts and the mean are over the shells above that have a principal value of 5 MHz or more in HSE06, and the mean is of the changes' sizes, in the principal value whose axis lies nearest to that of HSE06's largest. DD-PBE0 has nearly HSE06's share of exact exchange in this host, so their agreement is little test.", "DD-PBE0": {"overlap_of_the_atoms'_spins": 1.0, "shells_with_the_same_sign_of_a": "5 of 5", "same_strongest_shell": true, "mean_change_in_the_largest_principal_value_percent": 1}, "r²SCAN": {"overlap_of_the_atoms'_spins": 0.91, "shells_with_the_same_sign_of_a": "5 of 5", "same_strongest_shell": true, "mean_change_in_the_largest_principal_value_percent": 16}, "PBEsol": {"overlap_of_the_atoms'_spins": 0.74, "shells_with_the_same_sign_of_a": "5 of 5", "same_strongest_shell": true, "mean_change_in_the_largest_principal_value_percent": 22}}, "host_crystal": {"space_group": "I4_1/amd", "primitive_cell_Å": ["3.3114 3.3114 2.9940", "-3.3114 -3.3114 2.9940", "3.3114 -3.3114 -2.9940"], "supercell_matrix": [[-3, -2, -2], [2, 0, -1], [0, -1, 2]], "nearest_image_Å": 13.8}, "run_times": ["a rough start in PBEsol or PBEsol+U, an HSE06 relaxation, and the couplings in HSE06 and then in the three other methods, in VASP (179 atoms): 20,409 s on 16 vCPUs (AMD EPYC)."]}